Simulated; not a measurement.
{"formula": "Gd2ZrO5", "space_group": "Cmcm", "property": "electric field gradients and quadrupole couplings", "method": {"name": "r²SCAN", "program": "dft", "known_error": "In our tests on 74 crystals, none a known magnet or with a U, 83 quadrupole couplings lay typically 10% from the measured ones, but small ones can be far off, and in four salts with nearly degenerate d orbitals Fe's Mössbauer splittings were mostly 1.6 to 3 times too large."}, "notes": ["The gradients are for atoms at rest. Vzz is the tensor's principal value of largest size. A coupling is the size of eQVzz/h, for the isotope's tabulated quadrupole moment Q (Stone, IAEA, INDC(NDS)-0833, 2021). A site's number counts its element's sites in the structure's order.", "Spin–orbit coupling is left out, which can move the gradients at and beside Gd. In our tests it moved some heavy elements' by next to nothing, and Bi's in Bi₂Se₃ by over half.", "The gradient at Gd is less sure than the known error says: in our tests on three metals, Gd's was 0.4 to 1.6 times the measured one.", "The gradients are those of the magnetic state, whose order, uneven filling of the orbitals or slight distortion can give a site a gradient or an asymmetry that the structure's symmetry forbids. Where it makes a site's atoms differ, the largest is given. An NQR line leaves out the hyperfine field of that order, which would split it.", "The remaining notes are on the crystal's structure and ground state.", "The gap in r²SCAN is typically 20 to 30% too narrow, by our tests.", "r²SCAN can choose the wrong magnetic order, or give one to a crystal that really has none."], "caution": "Some of these results are doubtful; see the notes after them.", "values": {"sites": {"Gd": {"Vzz_1e21_V_per_m2": 12.2, "asymmetry": 0.67, "isotope": "155Gd", "quadrupole_coupling_size_MHz": 375, "highest_NQR_line_MHz": 201}, "Zr": {"Vzz_1e21_V_per_m2": 8.54, "asymmetry": 0.99, "isotope": "91Zr", "quadrupole_coupling_size_MHz": 36.4, "highest_NQR_line_MHz": 9.63}, "O1": {"Vzz_1e21_V_per_m2": -1.54, "asymmetry": 0.81, "Vzz_axis": "along c", "isotope": "17O", "quadrupole_coupling_size_MHz": 0.955, "highest_NQR_line_MHz": 0.261}, "O2": {"Vzz_1e21_V_per_m2": 2.22, "asymmetry": 0.45, "Vzz_axis": "along a", "isotope": "17O", "quadrupole_coupling_size_MHz": 1.38, "highest_NQR_line_MHz": 0.398}, "O3": {"Vzz_1e21_V_per_m2": 1.21, "asymmetry": 0.83, "Vzz_axis": "towards a neighbouring Gd", "isotope": "17O", "quadrupole_coupling_size_MHz": 0.752, "highest_NQR_line_MHz": 0.204}}}, "structure": {"cell": {"a": 4.135, "b": 11.406, "c": 10.972}, "sites": [["Gd", "8f", 0, 0.1397, 0.0674], ["Zr", "4c", 0, 0.8252, 0.25], ["O", "4c", 0, 0.2671, 0.25], ["O", "8f", 0, 0.049, 0.6193], ["O", "8f", 0, 0.2884, 0.5883]], "relaxed_in": "r²SCAN", "starting_structure": "a calculated one, made by putting other elements into a structure from the Materials Project or the Crystallography Open Database and relaxing it with the learned potential PET-OMat"}, "ground_state": {"method": "r²SCAN", "program": "dft", "energy_above_hull_meV_per_atom": 54, "magnetic_order": "antiferromagnetic"}, "notes_on_the_results": {"notes": ["By Löwdin's projections, O1's p orbital along the axis of Vzz holds 1.70 electrons, and the two across it 1.67 each on average; O2's p orbital along the axis of Vzz holds 1.67 electrons, and the two across it 1.66 each on average; O3's p orbital along the axis of Vzz holds 1.67 electrons, and the two across it 1.67 each on average. These counts move charge from anions to cations, so they compare only between sites with like neighbours, and to about 0.03 electron. In our tests an imbalance of under 0.2 electron followed the gradient poorly.", "Where the asymmetry is near 1, Vzz's sign and axis say little.", "The remaining notes are on the crystal's structure and ground state.", "Learned potentials relaxed some other structures of this formula and put them higher, and DFT didn't calculate them, so one may still be lower."]}, "run_times": {"this_property": ["r²SCAN single point with electric field gradients (16 atoms, 180 k-points, spin-polarised): 36 s on 16 vCPUs (AMD EPYC).", "r²SCAN single point (16 atoms, 180 k-points, spin-polarised): 48 s on 16 vCPUs (AMD EPYC).", "Together these used 22 vCPU-minutes."]}}